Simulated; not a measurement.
{"material": "amorphous Ti₀.₇Hf₀.₃O₂ on 4H-SiC", "family": "amorphous insulators on GaN and silicon carbide", "design": {"channel": "4H-SiC", "host": "Ti", "guest": "Hf", "share": 0.3, "nitrogen": 0}, "what": "one periodic stack of partly crystallised Ti₀.₇Hf₀.₃O₂ and 4H-SiC(0001), with two interfaces", "formula": "Hf10Ti23C120H24O78Si120", "method": "Quenched from the melt with the learned potential PET-MAD, and partly relaxed in r²SCAN with the channel's inner planes held. The barriers use this stack's line-up, HSE06 edges for the channel, and dielectric-dependent PBE0 edges for the vibrating glass. The channel is two mirrored halves, whose backs are capped with hydrogen and face each other across a gap.", "check_against_measurements": {"summary": "Barriers for holes were compared with 18 photoemission values from three groups, mostly of simple oxides on GaN. A change of insulator within one group's values was 0.63 eV off, against 1.03 eV for predicting no change, but among the metal oxides alone it was hardly better than predicting no change. Barriers for electrons failed the same check (1.6 eV off, no better than no change), and oxynitrides, the interface's own dipole and the other properties are unchecked.", "properties": {"barrier for holes": {"bar": "missed, with an error in a change of 0.63 eV, where 0.5 was allowed and predicting no change gives 1.03", "least_change_taken_as_resolved": "0.65 eV"}}, "failed": {"barrier for electrons": "an error in a change of 1.63 eV, against a bar of 0.50 and 1.60 for predicting no change"}}, "known_limit": "Against 12 measured cases on GaN and SiC, ten of this method's conduction edges were within about 0.8 eV, as often high as low. MgO's was about 3 eV too low, and that of an oxide of Al and Ti 1.5 eV too high. So a change in the barrier for electrons between insulators was no better than predicting none.", "caveats": ["By our own rule, a cell is partly crystallised if its cations' strongest Bragg peak is over half a perfect crystal's. Glassy ones have 0.15 to 0.4 of it, and some lie between.", "The hybrid's gaps of these glasses can miss those of real films by about 2 eV either way. Silica's is 9.9 eV against a measured 8.9 (Afanas'ev and Stesmans, 2000), and MgO's barriers on GaN are 2.3 eV for holes and 0.1 for electrons, against a measured 1.2 and 2.8 (Supardan and colleagues, 2019)."], "quench_ps": 13.8, "partly_crystallised": true, "strongest_bragg_peak_of_the_cations": 0.603, "barriers_ev": {"electrons": 0.14, "holes": 1.636}, "r2scan_gap_at_one_k_point_ev": 1.618, "largest_force_left_ev_angstrom": 0.108, "structure_from_learned_potential": {"lattice_angstrom": [[9.228, 5.328, 0.0], [-9.228, 5.328, 0.0], [0.0, 0.0, 43.661]], "sites_fractional": [["Si", 0.0011, 0.5093, 0.6287], ["Si", 0.1687, 0.8415, 0.6271], ["Si", 0.007, 0.0092, 0.6274], ["Si", 0.1677, 0.3399, 0.6278], ["Si", 0.338, 0.6782, 0.6281], ["Si", 0.3369, 0.1761, 0.6279], ["Si", 0.5029, 0.5136, 0.6288], ["Si", 0.67, 0.8436, 0.6272], ["Si", 0.5044, 0.0085, 0.6259], ["Si", 0.6673, 0.3406, 0.6273], ["Si", 0.8351, 0.673, 0.628], ["Si", 0.8391, 0.1756, 0.6279], ["C", 0.1696, 0.6743, 0.6138], ["C", 0.336, 0.0077, 0.6133], ["C", 0.171, 0.1751, 0.613], ["C", 0.3342, 0.5079, 0.6144], ["C", 0.5032, 0.841, 0.6123], ["C", 0.5012, 0.3435, 0.6139], ["C", 0.6698, 0.6755, 0.6137], ["C", 0.8386, 0.008, 0.6138], ["C", 0.6715, 0.1742, 0.6132], ["C", 0.8343, 0.5059, 0.6133], ["C", 0.0022, 0.8401, 0.6133], ["C", 0.0025, 0.342, 0.6139], ["Si", 0.1671, 0.6678, 0.5703], ["Si", 0.3335, 0.0011, 0.5699], ["Si", 0.1675, 0.1681, 0.5699], ["Si", 0.3334, 0.5012, 0.5705], ["Si", 0.5003, 0.8342, 0.5696], ["Si", 0.4999, 0.3354, 0.5703], ["Si", 0.6671, 0.6678, 0.5702], ["Si", 0.8342, 0.0012, 0.5701], ["Si", 0.6678, 0.168, 0.5699], ["Si", 0.8334, 0.5008, 0.5702], ["Si", 0.0002, 0.8343, 0.57], ["Si", 0.0002, 0.3348, 0.5703], ["C", 0.1667, 0.5, 0.5557], ["C", 0.3333, 0.8333, 0.5557], ["C", 0.1667, 1.0, 0.5557], ["C", 0.3333, 0.3333, 0.5557], ["C", 0.5, 0.6667, 0.5557], ["C", 0.5, 0.1667, 0.5557], ["C", 0.6667, 0.5, 0.5557], ["C", 0.8333, 0.8333, 0.5557], ["C", 0.6667, 1.0, 0.5557], ["C", 0.8333, 0.3333, 0.5557], ["C", 0.0, 0.6667, 0.5557], ["C", 0.0, 0.1667, 0.5557], ["Si", 0.1667, 0.5, 0.5123], ["Si", 0.3333, 0.8333, 0.5123], ["Si", 0.1667, 1.0, 0.5123], ["Si", 0.3333, 0.3333, 0.5123], ["Si", 0.5, 0.6667, 0.5123], ["Si", 0.5, 0.1667, 0.5123], ["Si", 0.6667, 0.5, 0.5123], ["Si", 0.8333, 0.8333, 0.5123], ["Si", 0.6667, 1.0, 0.5123], ["Si", 0.8333, 0.3333, 0.5123], ["Si", 0.0, 0.6667, 0.5123], ["Si", 0.0, 0.1667, 0.5123], ["C", 0.1667, 0.6667, 0.4979], ["C", 0.3333, 0.0, 0.4979], ["C", 0.1667, 0.1667, 0.4979], ["C", 0.3333, 0.5, 0.4979], ["C", 0.5, 0.8333, 0.4979], ["C", 0.5, 0.3333, 0.4979], ["C", 0.6667, 0.6667, 0.4979], ["C", 0.8333, 0.0, 0.4979], ["C", 0.6667, 0.1667, 0.4979], ["C", 0.8333, 0.5, 0.4979], ["C", 0.0, 0.8333, 0.4979], ["C", 0.0, 0.3333, 0.4979], ["Si", 0.1667, 0.6667, 0.4546], ["Si", 0.3333, 0.0, 0.4546], ["Si", 0.1667, 0.1667, 0.4546], ["Si", 0.3333, 0.5, 0.4546], ["Si", 0.5, 0.8333, 0.4546], ["Si", 0.5, 0.3333, 0.4546], ["Si", 0.6667, 0.6667, 0.4546], ["Si", 0.8333, 0.0, 0.4546], ["Si", 0.6667, 0.1667, 0.4546], ["Si", 0.8333, 0.5, 0.4546], ["Si", 0.0, 0.8333, 0.4546], ["Si", 0.0, 0.3333, 0.4546], ["C", 1.0, 0.5, 0.4404], ["C", 0.1667, 0.8333, 0.4404], ["C", 0.0, 0.0, 0.4404], ["C", 0.1667, 0.3333, 0.4404], ["C", 0.3333, 0.6667, 0.4404], ["C", 0.3333, 0.1667, 0.4404], ["C", 0.5, 0.5, 0.4404], ["C", 0.6667, 0.8333, 0.4404], ["C", 0.5, 1.0, 0.4404], ["C", 0.6667, 0.3333, 0.4404], ["C", 0.8333, 0.6667, 0.4404], ["C", 0.8333, 0.1667, 0.4404], ["Si", 1.0, 0.5, 0.397], ["Si", 0.1667, 0.8333, 0.397], ["Si", 0.0, 0.0, 0.397], ["Si", 0.1667, 0.3333, 0.397], ["Si", 0.3333, 0.6667, 0.397], ["Si", 0.3333, 0.1667, 0.397], ["Si", 0.5, 0.5, 0.397], ["Si", 0.6667, 0.8333, 0.397], ["Si", 0.5, 1.0, 0.397], ["Si", 0.6667, 0.3333, 0.397], ["Si", 0.8333, 0.6667, 0.397], ["Si", 0.8333, 0.1667, 0.397], ["C", 0.1667, 0.6667, 0.3825], ["C", 0.3333, 0.0, 0.3825], ["C", 0.1667, 0.1667, 0.3825], ["C", 0.3333, 0.5, 0.3825], ["C", 0.5, 0.8333, 0.3825], ["C", 0.5, 0.3333, 0.3825], ["C", 0.6667, 0.6667, 0.3825], ["C", 0.8333, 0.0, 0.3825], ["C", 0.6667, 0.1667, 0.3825], ["C", 0.8333, 0.5, 0.3825], ["C", 0.0, 0.8333, 0.3825], ["C", 0.0, 0.3333, 0.3825], ["H", 0.1667, 0.6667, 0.358], ["H", 0.3333, 0.0, 0.358], ["H", 0.1667, 0.1667, 0.358], ["H", 0.3333, 0.5, 0.358], ["H", 0.5, 0.8333, 0.358], ["H", 0.5, 0.3333, 0.358], ["H", 0.6667, 0.6667, 0.358], ["H", 0.8333, 0.0, 0.358], ["H", 0.6667, 0.1667, 0.358], ["H", 0.8333, 0.5, 0.358], ["H", 0.0, 0.8333, 0.358], ["H", 0.0, 0.3333, 0.358], ["Si", 0.9921, 0.4956, 0.9992], ["Si", 0.1619, 0.8338, 1.0], ["Si", 0.9924, 0.993, 0.9991], ["Si", 0.1627, 0.3348, 0.0003], ["Si", 0.3305, 0.6637, 0.999], ["Si", 0.3323, 0.1665, 0.0009], ["Si", 0.4948, 0.4971, 0.9994], ["Si", 0.6598, 0.8325, 0.9983], ["Si", 0.4919, 0.9939, 0.9998], ["Si", 0.6625, 0.3358, 0.9997], ["Si", 0.8317, 0.6652, 0.999], ["Si", 0.8303, 0.1646, 0.0008], ["C", 0.1625, 0.6645, 0.0126], ["C", 0.3294, 0.9984, 0.0149], ["C", 0.1617, 0.1645, 0.0129], ["C", 0.3306, 0.4991, 0.0145], ["C", 0.495, 0.8305, 0.0145], ["C", 0.497, 0.3335, 0.0151], ["C", 0.6636, 0.6661, 0.0125], ["C", 0.8281, 0.9964, 0.014], ["C", 0.6609, 0.165, 0.0129], ["C", 0.8297, 0.4992, 0.0145], ["C", 0.9957, 0.8304, 0.0149], ["C", 0.9963, 0.3328, 0.015], ["Si", 0.1659, 0.6662, 0.0569], ["Si", 0.3328, 0.9996, 0.0578], ["Si", 0.1655, 0.1661, 0.0571], ["Si", 0.3331, 0.5001, 0.0576], ["Si", 0.4992, 0.8328, 0.0575], ["Si", 0.4998, 0.3337, 0.0579], ["Si", 0.6663, 0.6668, 0.0568], ["Si", 0.8323, 0.9989, 0.0573], ["Si", 0.6654, 0.1664, 0.0571], ["Si", 0.8329, 0.5, 0.0576], ["Si", 0.9991, 0.8327, 0.0577], ["Si", 0.9996, 0.3336, 0.0578], ["C", 0.1667, 0.5, 0.072], ["C", 0.3333, 0.8333, 0.072], ["C", 0.1667, 1.0, 0.072], ["C", 0.3333, 0.3333, 0.072], ["C", 0.5, 0.6667, 0.072], ["C", 0.5, 0.1667, 0.072], ["C", 0.6667, 0.5, 0.072], ["C", 0.8333, 0.8333, 0.072], ["C", 0.6667, 1.0, 0.072], ["C", 0.8333, 0.3333, 0.072], ["C", 0.0, 0.6667, 0.072], ["C", 0.0, 0.1667, 0.072], ["Si", 0.1667, 0.5, 0.1153], ["Si", 0.3333, 0.8333, 0.1153], ["Si", 0.1667, 1.0, 0.1153], ["Si", 0.3333, 0.3333, 0.1153], ["Si", 0.5, 0.6667, 0.1153], ["Si", 0.5, 0.1667, 0.1153], ["Si", 0.6667, 0.5, 0.1153], ["Si", 0.8333, 0.8333, 0.1153], ["Si", 0.6667, 1.0, 0.1153], ["Si", 0.8333, 0.3333, 0.1153], ["Si", 0.0, 0.6667, 0.1153], ["Si", 0.0, 0.1667, 0.1153], ["C", 0.1667, 0.6667, 0.1298], ["C", 0.3333, 0.0, 0.1298], ["C", 0.1667, 0.1667, 0.1298], ["C", 0.3333, 0.5, 0.1298], ["C", 0.5, 0.8333, 0.1298], ["C", 0.5, 0.3333, 0.1298], ["C", 0.6667, 0.6667, 0.1298], ["C", 0.8333, 0.0, 0.1298], ["C", 0.6667, 0.1667, 0.1298], ["C", 0.8333, 0.5, 0.1298], ["C", 0.0, 0.8333, 0.1298], ["C", 0.0, 0.3333, 0.1298], ["Si", 0.1667, 0.6667, 0.173], ["Si", 0.3333, 0.0, 0.173], ["Si", 0.1667, 0.1667, 0.173], ["Si", 0.3333, 0.5, 0.173], ["Si", 0.5, 0.8333, 0.173], ["Si", 0.5, 0.3333, 0.173], ["Si", 0.6667, 0.6667, 0.173], ["Si", 0.8333, 0.0, 0.173], ["Si", 0.6667, 0.1667, 0.173], ["Si", 0.8333, 0.5, 0.173], ["Si", 0.0, 0.8333, 0.173], ["Si", 0.0, 0.3333, 0.173], ["C", 1.0, 0.5, 0.1873], ["C", 0.1667, 0.8333, 0.1873], ["C", 0.0, 0.0, 0.1873], ["C", 0.1667, 0.3333, 0.1873], ["C", 0.3333, 0.6667, 0.1873], ["C", 0.3333, 0.1667, 0.1873], ["C", 0.5, 0.5, 0.1873], ["C", 0.6667, 0.8333, 0.1873], ["C", 0.5, 1.0, 0.1873], ["C", 0.6667, 0.3333, 0.1873], ["C", 0.8333, 0.6667, 0.1873], ["C", 0.8333, 0.1667, 0.1873], ["Si", 1.0, 0.5, 0.2307], ["Si", 0.1667, 0.8333, 0.2307], ["Si", 0.0, 0.0, 0.2307], ["Si", 0.1667, 0.3333, 0.2307], ["Si", 0.3333, 0.6667, 0.2307], ["Si", 0.3333, 0.1667, 0.2307], ["Si", 0.5, 0.5, 0.2307], ["Si", 0.6667, 0.8333, 0.2307], ["Si", 0.5, 1.0, 0.2307], ["Si", 0.6667, 0.3333, 0.2307], ["Si", 0.8333, 0.6667, 0.2307], ["Si", 0.8333, 0.1667, 0.2307], ["C", 0.1667, 0.6667, 0.2451], ["C", 0.3333, 0.0, 0.2451], ["C", 0.1667, 0.1667, 0.2451], ["C", 0.3333, 0.5, 0.2451], ["C", 0.5, 0.8333, 0.2451], ["C", 0.5, 0.3333, 0.2451], ["C", 0.6667, 0.6667, 0.2451], ["C", 0.8333, 0.0, 0.2451], ["C", 0.6667, 0.1667, 0.2451], ["C", 0.8333, 0.5, 0.2451], ["C", 0.0, 0.8333, 0.2451], ["C", 0.0, 0.3333, 0.2451], ["H", 0.1667, 0.6667, 0.2696], ["H", 0.3333, 0.0, 0.2696], ["H", 0.1667, 0.1667, 0.2696], ["H", 0.3333, 0.5, 0.2696], ["H", 0.5, 0.8333, 0.2696], ["H", 0.5, 0.3333, 0.2696], ["H", 0.6667, 0.6667, 0.2696], ["H", 0.8333, 0.0, 0.2696], ["H", 0.6667, 0.1667, 0.2696], ["H", 0.8333, 0.5, 0.2696], ["H", 0.0, 0.8333, 0.2696], ["H", 0.0, 0.3333, 0.2696], ["O", 0.1581, 0.3531, 0.963], ["O", 0.3162, 0.8606, 0.9093], ["O", 0.649, 0.3321, 0.6642], ["O", 0.0743, 0.3739, 0.7229], ["Ti", 0.9835, 0.8417, 0.9328], ["O", 0.5069, 0.5496, 0.666], ["O", 0.3831, 0.1777, 0.7606], ["O", 0.653, 0.1692, 0.7117], ["Ti", 0.8398, 0.5016, 0.9319], ["Ti", 0.1665, 0.0288, 0.6935], ["Ti", 0.2798, 0.8686, 0.868], ["O", 0.7049, 0.3548, 0.773], ["O", 0.5163, 0.3702, 0.8132], ["Hf", 0.643, 0.1655, 0.8878], ["Ti", 0.3541, 0.8676, 0.6929], ["O", 0.6504, 0.4463, 0.9085], ["O", 0.4554, 0.0241, 0.8598], ["O", 0.5161, 0.8791, 0.7104], ["Ti", 0.3214, 0.9974, 0.9367], ["O", 0.7918, 0.6346, 0.8445], ["O", 0.683, 0.5776, 0.7653], ["O", 0.6384, 0.835, 0.961], ["O", 0.2208, 0.9783, 0.7957], ["O", 0.614, 0.9771, 0.9068], ["Ti", 0.1996, 0.5689, 0.7359], ["O", 0.3171, 0.7279, 0.8486], ["O", 0.0959, 0.2206, 0.8567], ["O", 0.6899, 0.8645, 0.8403], ["O", 0.1697, 0.0049, 0.9166], ["O", 0.8381, 0.3238, 0.9115], ["O", 0.6605, 0.3588, 0.9624], ["O", 0.7177, 0.8673, 0.7696], ["Ti", 0.8042, 0.7911, 0.8631], ["O", 0.846, 0.1729, 0.666], ["O", 0.9166, 0.5601, 0.7322], ["O", 0.2396, 0.2167, 0.8059], ["O", 0.5093, 0.0153, 0.6638], ["O", 0.4789, 0.4791, 0.9619], ["O", 0.3364, 0.3441, 0.9147], ["Ti", 0.3532, 0.4331, 0.8097], ["O", 0.6775, 0.7433, 0.719], ["O", 0.0031, 0.8667, 0.7153], ["Hf", 0.1264, 0.575, 0.8201], ["Hf", 0.5484, 0.6572, 0.7617], ["O", 0.7946, 0.1653, 0.8577], ["O", 0.3381, 0.1732, 0.6658], ["O", 0.4139, 0.4919, 0.8511], ["Ti", 0.5267, 0.6972, 0.691], ["O", 0.402, 0.2561, 0.8653], ["O", 0.479, 0.1625, 0.9169], ["O", 0.8531, 0.0501, 0.7152], ["Ti", 0.306, 0.505, 0.9302], ["O", 0.6301, 0.6642, 0.8804], ["O", 0.336, 0.0193, 0.7085], ["Ti", 0.8615, 0.9058, 0.736], ["O", 0.9007, 0.8679, 0.8998], ["O", 0.4803, 0.6539, 0.8051], ["O", 0.986, 0.0151, 0.7692], ["Ti", 0.5393, 0.3613, 0.7644], ["O", 0.9763, 0.9647, 0.9623], ["Hf", 0.8314, 0.9912, 0.805], ["Ti", 0.0572, 0.8529, 0.8181], ["O", 0.3919, 0.6151, 0.7268], ["O", 0.0214, 0.4443, 0.8543], ["O", 0.4661, 0.9683, 0.9622], ["O", 0.1553, 0.1599, 0.7183], ["O", 0.3595, 0.7058, 0.6657], ["O", 0.9583, 0.747, 0.7853], ["Ti", 0.5075, 0.8382, 0.9332], ["O", 0.9485, 0.9323, 0.8327], ["O", 0.404, 0.4395, 0.7672], ["O", 0.8441, 0.6755, 0.6651], ["O", 0.6616, 0.8558, 0.6648], ["O", 0.6749, 0.3217, 0.8552], ["Ti", 0.4952, 0.3391, 0.9356], ["O", 0.844, 0.1699, 0.9639], ["O", 0.0331, 0.0277, 0.6648], ["O", 0.852, 0.1763, 0.7978], ["Hf", 0.2056, 0.1664, 0.8847], ["O", 0.1913, 0.435, 0.8094], ["Ti", 0.8533, 0.5597, 0.7704], ["O", 0.3527, 0.1694, 0.9637], ["Hf", 0.5958, 0.4634, 0.8609], ["O", 0.9692, 0.4769, 0.9616], ["O", 0.8458, 0.6642, 0.9613], ["O", 0.195, 0.7145, 0.7125], ["Hf", 0.4904, 0.704, 0.8543], ["O", 0.3391, 0.6587, 0.9614], ["Ti", 0.9802, 0.281, 0.8733], ["Ti", 0.1995, 0.1152, 0.772], ["O", 0.1632, 0.8533, 0.9626], ["O", 0.9248, 0.4899, 0.802], ["Hf", 0.3969, 0.1448, 0.8258], ["O", 0.1446, 0.4576, 0.9115], ["O", 0.0007, 0.5271, 0.6656], ["O", 0.9607, 0.6585, 0.9131], ["O", 0.5445, 0.359, 0.72], ["Hf", 0.7544, 0.2772, 0.8145], ["Ti", 0.9813, 0.2994, 0.9376], ["Ti", 0.686, 0.0444, 0.6937], ["O", 0.1545, 0.3309, 0.6654], ["Hf", 0.9863, 0.6694, 0.6939], ["O", 0.0017, 0.1855, 0.9108], ["Ti", 0.0398, 0.2312, 0.6978], ["Ti", 0.5219, 0.2247, 0.6947], ["O", 0.1686, 0.8476, 0.6655], ["O", 0.4296, 0.6749, 0.9067], ["O", 0.5539, 0.1276, 0.8066], ["O", 0.2072, 0.9993, 0.8554], ["O", 0.1926, 0.6236, 0.7724], ["O", 0.1026, 0.7412, 0.841]]}, "structure_after_r2scan": {"lattice_angstrom": [[9.228, 5.328, 0.0], [-9.228, 5.328, 0.0], [0.0, 0.0, 43.661]], "sites_fractional": [["Si", 0.0021, 0.5039, 0.628], ["Si", 0.1695, 0.8361, 0.6269], ["Si", 0.0069, 0.0044, 0.6272], ["Si", 0.1681, 0.3354, 0.6274], ["Si", 0.3386, 0.6731, 0.6278], ["Si", 0.3369, 0.1706, 0.6275], ["Si", 0.5033, 0.5079, 0.6284], ["Si", 0.6704, 0.8388, 0.627], ["Si", 0.5047, 0.0038, 0.6261], ["Si", 0.6677, 0.3359, 0.6276], ["Si", 0.8364, 0.6684, 0.6282], ["Si", 0.8393, 0.1706, 0.6279], ["C", 0.1704, 0.6699, 0.6135], ["C", 0.3365, 0.0032, 0.6132], ["C", 0.1712, 0.1709, 0.6128], ["C", 0.3349, 0.5037, 0.6141], ["C", 0.5037, 0.8371, 0.6123], ["C", 0.5017, 0.3389, 0.614], ["C", 0.6708, 0.6714, 0.6138], ["C", 0.8386, 0.0037, 0.6137], ["C", 0.6717, 0.1703, 0.6134], ["C", 0.8345, 0.5014, 0.6133], ["C", 0.0029, 0.8358, 0.6133], ["C", 0.0026, 0.3372, 0.6136], ["Si", 0.1674, 0.6671, 0.5702], ["Si", 0.3335, 0.0002, 0.5699], ["Si", 0.1676, 0.1674, 0.5699], ["Si", 0.3334, 0.5005, 0.5704], ["Si", 0.5004, 0.8337, 0.5696], ["Si", 0.5, 0.3346, 0.5703], ["Si", 0.6674, 0.6673, 0.5703], ["Si", 0.8342, 0.0004, 0.5701], ["Si", 0.668, 0.1674, 0.57], ["Si", 0.8333, 0.4999, 0.5702], ["Si", 0.0003, 0.8335, 0.5701], ["Si", 0.0, 0.3339, 0.5702], ["C", 0.1667, 0.5, 0.5557], ["C", 0.3333, 0.8333, 0.5557], ["C", 0.1667, 1.0, 0.5557], ["C", 0.3333, 0.3333, 0.5557], ["C", 0.5, 0.6667, 0.5557], ["C", 0.5, 0.1667, 0.5557], ["C", 0.6667, 0.5, 0.5557], ["C", 0.8333, 0.8333, 0.5557], ["C", 0.6667, 1.0, 0.5557], ["C", 0.8333, 0.3333, 0.5557], ["C", 0.0, 0.6667, 0.5557], ["C", 0.0, 0.1667, 0.5557], ["Si", 0.1667, 0.5, 0.5123], ["Si", 0.3333, 0.8333, 0.5123], ["Si", 0.1667, 1.0, 0.5123], ["Si", 0.3333, 0.3333, 0.5123], ["Si", 0.5, 0.6667, 0.5123], ["Si", 0.5, 0.1667, 0.5123], ["Si", 0.6667, 0.5, 0.5123], ["Si", 0.8333, 0.8333, 0.5123], ["Si", 0.6667, 1.0, 0.5123], ["Si", 0.8333, 0.3333, 0.5123], ["Si", 0.0, 0.6667, 0.5123], ["Si", 0.0, 0.1667, 0.5123], ["C", 0.1667, 0.6667, 0.4979], ["C", 0.3333, 0.0, 0.4979], ["C", 0.1667, 0.1667, 0.4979], ["C", 0.3333, 0.5, 0.4979], ["C", 0.5, 0.8333, 0.4979], ["C", 0.5, 0.3333, 0.4979], ["C", 0.6667, 0.6667, 0.4979], ["C", 0.8333, 0.0, 0.4979], ["C", 0.6667, 0.1667, 0.4979], ["C", 0.8333, 0.5, 0.4979], ["C", 0.0, 0.8333, 0.4979], ["C", 0.0, 0.3333, 0.4979], ["Si", 0.1667, 0.6667, 0.4546], ["Si", 0.3333, 0.0, 0.4546], ["Si", 0.1667, 0.1667, 0.4546], ["Si", 0.3333, 0.5, 0.4546], ["Si", 0.5, 0.8333, 0.4546], ["Si", 0.5, 0.3333, 0.4546], ["Si", 0.6667, 0.6667, 0.4546], ["Si", 0.8333, 0.0, 0.4546], ["Si", 0.6667, 0.1667, 0.4546], ["Si", 0.8333, 0.5, 0.4546], ["Si", 0.0, 0.8333, 0.4546], ["Si", 0.0, 0.3333, 0.4546], ["C", 1.0, 0.5, 0.4404], ["C", 0.1667, 0.8333, 0.4404], ["C", 0.0, 0.0, 0.4404], ["C", 0.1667, 0.3333, 0.4404], ["C", 0.3333, 0.6667, 0.4404], ["C", 0.3333, 0.1667, 0.4404], ["C", 0.5, 0.5, 0.4404], ["C", 0.6667, 0.8333, 0.4404], ["C", 0.5, 1.0, 0.4404], ["C", 0.6667, 0.3333, 0.4404], ["C", 0.8333, 0.6667, 0.4404], ["C", 0.8333, 0.1667, 0.4404], ["Si", 1.0, 0.5, 0.397], ["Si", 0.1667, 0.8333, 0.397], ["Si", 0.0, 0.0, 0.397], ["Si", 0.1667, 0.3333, 0.397], ["Si", 0.3333, 0.6667, 0.397], ["Si", 0.3333, 0.1667, 0.397], ["Si", 0.5, 0.5, 0.397], ["Si", 0.6667, 0.8333, 0.397], ["Si", 0.5, 1.0, 0.397], ["Si", 0.6667, 0.3333, 0.397], ["Si", 0.8333, 0.6667, 0.397], ["Si", 0.8333, 0.1667, 0.397], ["C", 0.1667, 0.6667, 0.3825], ["C", 0.3333, 0.0, 0.3825], ["C", 0.1667, 0.1667, 0.3825], ["C", 0.3333, 0.5, 0.3825], ["C", 0.5, 0.8333, 0.3825], ["C", 0.5, 0.3333, 0.3825], ["C", 0.6667, 0.6667, 0.3825], ["C", 0.8333, 0.0, 0.3825], ["C", 0.6667, 0.1667, 0.3825], ["C", 0.8333, 0.5, 0.3825], ["C", 0.0, 0.8333, 0.3825], ["C", 0.0, 0.3333, 0.3825], ["H", 0.1667, 0.6667, 0.358], ["H", 0.3333, 0.0, 0.358], ["H", 0.1667, 0.1667, 0.358], ["H", 0.3333, 0.5, 0.358], ["H", 0.5, 0.8333, 0.358], ["H", 0.5, 0.3333, 0.358], ["H", 0.6667, 0.6667, 0.358], ["H", 0.8333, 0.0, 0.358], ["H", 0.6667, 0.1667, 0.358], ["H", 0.8333, 0.5, 0.358], ["H", 0.0, 0.8333, 0.358], ["H", 0.0, 0.3333, 0.358], ["Si", 0.9929, 0.4939, 0.9997], ["Si", 0.1622, 0.8311, 0.0005], ["Si", 0.993, 0.9912, 0.9996], ["Si", 0.1619, 0.3315, 0.0002], ["Si", 0.3299, 0.6598, 0.9989], ["Si", 0.3335, 0.1632, 0.0011], ["Si", 0.4933, 0.4931, 0.9995], ["Si", 0.6601, 0.829, 0.999], ["Si", 0.4928, 0.9905, 0.0006], ["Si", 0.6631, 0.3336, 0.0007], ["Si", 0.832, 0.6633, 0.9997], ["Si", 0.8299, 0.1623, 0.0016], ["C", 0.1631, 0.6624, 0.0127], ["C", 0.3298, 0.9956, 0.0152], ["C", 0.1629, 0.1626, 0.0127], ["C", 0.3297, 0.4958, 0.0144], ["C", 0.4949, 0.8269, 0.0147], ["C", 0.4969, 0.331, 0.0153], ["C", 0.663, 0.6624, 0.0126], ["C", 0.8284, 0.9943, 0.0143], ["C", 0.6607, 0.1627, 0.0134], ["C", 0.8305, 0.4975, 0.0148], ["C", 0.9963, 0.8287, 0.0152], ["C", 0.9966, 0.3307, 0.0152], ["Si", 0.1661, 0.6658, 0.057], ["Si", 0.3327, 0.9991, 0.058], ["Si", 0.1658, 0.1659, 0.0571], ["Si", 0.3329, 0.4995, 0.0575], ["Si", 0.499, 0.8319, 0.0576], ["Si", 0.4996, 0.3332, 0.058], ["Si", 0.666, 0.6659, 0.0569], ["Si", 0.8323, 0.9984, 0.0575], ["Si", 0.6652, 0.1659, 0.0574], ["Si", 0.8331, 0.4998, 0.0577], ["Si", 0.9992, 0.8323, 0.0578], ["Si", 0.9998, 0.3334, 0.0579], ["C", 0.1667, 0.5, 0.072], ["C", 0.3333, 0.8333, 0.072], ["C", 0.1667, 1.0, 0.072], ["C", 0.3333, 0.3333, 0.072], ["C", 0.5, 0.6667, 0.072], ["C", 0.5, 0.1667, 0.072], ["C", 0.6667, 0.5, 0.072], ["C", 0.8333, 0.8333, 0.072], ["C", 0.6667, 1.0, 0.072], ["C", 0.8333, 0.3333, 0.072], ["C", 0.0, 0.6667, 0.072], ["C", 0.0, 0.1667, 0.072], ["Si", 0.1667, 0.5, 0.1153], ["Si", 0.3333, 0.8333, 0.1153], ["Si", 0.1667, 1.0, 0.1153], ["Si", 0.3333, 0.3333, 0.1153], ["Si", 0.5, 0.6667, 0.1153], ["Si", 0.5, 0.1667, 0.1153], ["Si", 0.6667, 0.5, 0.1153], ["Si", 0.8333, 0.8333, 0.1153], ["Si", 0.6667, 1.0, 0.1153], ["Si", 0.8333, 0.3333, 0.1153], ["Si", 0.0, 0.6667, 0.1153], ["Si", 0.0, 0.1667, 0.1153], ["C", 0.1667, 0.6667, 0.1298], ["C", 0.3333, 0.0, 0.1298], ["C", 0.1667, 0.1667, 0.1298], ["C", 0.3333, 0.5, 0.1298], ["C", 0.5, 0.8333, 0.1298], ["C", 0.5, 0.3333, 0.1298], ["C", 0.6667, 0.6667, 0.1298], ["C", 0.8333, 0.0, 0.1298], ["C", 0.6667, 0.1667, 0.1298], ["C", 0.8333, 0.5, 0.1298], ["C", 0.0, 0.8333, 0.1298], ["C", 0.0, 0.3333, 0.1298], ["Si", 0.1667, 0.6667, 0.173], ["Si", 0.3333, 0.0, 0.173], ["Si", 0.1667, 0.1667, 0.173], ["Si", 0.3333, 0.5, 0.173], ["Si", 0.5, 0.8333, 0.173], ["Si", 0.5, 0.3333, 0.173], ["Si", 0.6667, 0.6667, 0.173], ["Si", 0.8333, 0.0, 0.173], ["Si", 0.6667, 0.1667, 0.173], ["Si", 0.8333, 0.5, 0.173], ["Si", 0.0, 0.8333, 0.173], ["Si", 0.0, 0.3333, 0.173], ["C", 1.0, 0.5, 0.1873], ["C", 0.1667, 0.8333, 0.1873], ["C", 0.0, 0.0, 0.1873], ["C", 0.1667, 0.3333, 0.1873], ["C", 0.3333, 0.6667, 0.1873], ["C", 0.3333, 0.1667, 0.1873], ["C", 0.5, 0.5, 0.1873], ["C", 0.6667, 0.8333, 0.1873], ["C", 0.5, 1.0, 0.1873], ["C", 0.6667, 0.3333, 0.1873], ["C", 0.8333, 0.6667, 0.1873], ["C", 0.8333, 0.1667, 0.1873], ["Si", 1.0, 0.5, 0.2307], ["Si", 0.1667, 0.8333, 0.2307], ["Si", 0.0, 0.0, 0.2307], ["Si", 0.1667, 0.3333, 0.2307], ["Si", 0.3333, 0.6667, 0.2307], ["Si", 0.3333, 0.1667, 0.2307], ["Si", 0.5, 0.5, 0.2307], ["Si", 0.6667, 0.8333, 0.2307], ["Si", 0.5, 1.0, 0.2307], ["Si", 0.6667, 0.3333, 0.2307], ["Si", 0.8333, 0.6667, 0.2307], ["Si", 0.8333, 0.1667, 0.2307], ["C", 0.1667, 0.6667, 0.2451], ["C", 0.3333, 0.0, 0.2451], ["C", 0.1667, 0.1667, 0.2451], ["C", 0.3333, 0.5, 0.2451], ["C", 0.5, 0.8333, 0.2451], ["C", 0.5, 0.3333, 0.2451], ["C", 0.6667, 0.6667, 0.2451], ["C", 0.8333, 0.0, 0.2451], ["C", 0.6667, 0.1667, 0.2451], ["C", 0.8333, 0.5, 0.2451], ["C", 0.0, 0.8333, 0.2451], ["C", 0.0, 0.3333, 0.2451], ["H", 0.1667, 0.6667, 0.2696], ["H", 0.3333, 0.0, 0.2696], ["H", 0.1667, 0.1667, 0.2696], ["H", 0.3333, 0.5, 0.2696], ["H", 0.5, 0.8333, 0.2696], ["H", 0.5, 0.3333, 0.2696], ["H", 0.6667, 0.6667, 0.2696], ["H", 0.8333, 0.0, 0.2696], ["H", 0.6667, 0.1667, 0.2696], ["H", 0.8333, 0.5, 0.2696], ["H", 0.0, 0.8333, 0.2696], ["H", 0.0, 0.3333, 0.2696], ["O", 0.1545, 0.3465, 0.9626], ["O", 0.3237, 0.8457, 0.9106], ["O", 0.6489, 0.3239, 0.6646], ["O", 0.075, 0.3601, 0.7223], ["Ti", 0.9916, 0.8405, 0.9346], ["O", 0.5078, 0.5385, 0.6657], ["O", 0.3975, 0.1388, 0.7699], ["O", 0.6535, 0.1525, 0.7117], ["Ti", 0.8413, 0.5019, 0.9329], ["Ti", 0.1703, 0.0211, 0.6924], ["Ti", 0.2969, 0.8483, 0.8687], ["O", 0.7212, 0.3315, 0.7728], ["O", 0.5368, 0.3496, 0.8122], ["Hf", 0.6593, 0.1535, 0.8886], ["Ti", 0.3562, 0.8538, 0.693], ["O", 0.654, 0.4437, 0.9089], ["O", 0.4761, 0.0015, 0.8605], ["O", 0.5179, 0.8637, 0.7104], ["Ti", 0.331, 0.9876, 0.9377], ["O", 0.8311, 0.647, 0.845], ["O", 0.689, 0.5464, 0.7628], ["O", 0.6392, 0.8253, 0.9618], ["O", 0.2121, 0.929, 0.8015], ["O", 0.6192, 0.968, 0.9095], ["Ti", 0.2051, 0.5509, 0.7348], ["O", 0.3329, 0.7039, 0.8479], ["O", 0.1199, 0.2006, 0.8621], ["O", 0.707, 0.8596, 0.8391], ["O", 0.1771, 0.9981, 0.9183], ["O", 0.83, 0.3272, 0.9144], ["O", 0.6625, 0.3583, 0.9632], ["O", 0.7313, 0.8413, 0.7692], ["Ti", 0.8211, 0.7999, 0.8648], ["O", 0.8465, 0.1638, 0.666], ["O", 0.9271, 0.541, 0.7303], ["O", 0.2507, 0.1852, 0.8099], ["O", 0.5091, 0.0068, 0.6641], ["O", 0.4727, 0.4691, 0.9619], ["O", 0.3463, 0.3325, 0.9141], ["Ti", 0.3649, 0.3975, 0.8097], ["O", 0.6819, 0.7265, 0.7179], ["O", 0.0096, 0.8542, 0.7149], ["Hf", 0.1444, 0.5558, 0.82], ["Hf", 0.5572, 0.6278, 0.7601], ["O", 0.8098, 0.1515, 0.8605], ["O", 0.338, 0.1616, 0.6654], ["O", 0.4375, 0.4716, 0.85], ["Ti", 0.5292, 0.6847, 0.6907], ["O", 0.4391, 0.2422, 0.8634], ["O", 0.4796, 0.153, 0.9163], ["O", 0.8551, 0.0351, 0.7152], ["Ti", 0.3069, 0.4873, 0.9302], ["O", 0.6468, 0.6572, 0.878], ["O", 0.3373, 0.007, 0.7087], ["Ti", 0.8693, 0.8907, 0.7351], ["O", 0.909, 0.8718, 0.901], ["O", 0.5012, 0.6339, 0.8038], ["O", 0.0014, 0.9999, 0.7677], ["Ti", 0.549, 0.3289, 0.7659], ["O", 0.9791, 0.9634, 0.9628], ["Hf", 0.8507, 0.9737, 0.8035], ["Ti", 0.0165, 0.7798, 0.8215], ["O", 0.3977, 0.5943, 0.7263], ["O", 0.0133, 0.4085, 0.8496], ["O", 0.4678, 0.9609, 0.9631], ["O", 0.1578, 0.1527, 0.7151], ["O", 0.3602, 0.6962, 0.6655], ["O", 0.9486, 0.7228, 0.7839], ["Ti", 0.5072, 0.8208, 0.934], ["O", 0.969, 0.9211, 0.8324], ["O", 0.413, 0.4109, 0.7675], ["O", 0.8481, 0.6676, 0.6652], ["O", 0.663, 0.8479, 0.6648], ["O", 0.71, 0.3251, 0.8567], ["Ti", 0.5012, 0.3307, 0.9366], ["O", 0.8381, 0.1668, 0.9648], ["O", 0.0309, 0.0187, 0.6646], ["O", 0.8845, 0.1649, 0.8001], ["Hf", 0.2478, 0.1507, 0.8844], ["O", 0.2131, 0.4171, 0.8118], ["Ti", 0.8591, 0.5316, 0.768], ["O", 0.3602, 0.163, 0.9639], ["Hf", 0.6221, 0.4539, 0.861], ["O", 0.9721, 0.4764, 0.962], ["O", 0.8486, 0.6638, 0.9619], ["O", 0.2011, 0.7016, 0.713], ["Hf", 0.5076, 0.6846, 0.8491], ["O", 0.3374, 0.6497, 0.9611], ["Ti", 0.0046, 0.2657, 0.8747], ["Ti", 0.2033, 0.0617, 0.7787], ["O", 0.1639, 0.8483, 0.963], ["O", 0.9435, 0.4847, 0.8014], ["Hf", 0.4232, 0.1195, 0.8249], ["O", 0.1443, 0.4294, 0.9084], ["O", 0.0049, 0.5177, 0.665], ["O", 0.9656, 0.6589, 0.914], ["O", 0.5269, 0.3179, 0.722], ["Hf", 0.796, 0.2729, 0.8184], ["Ti", 0.971, 0.2955, 0.9384], ["Ti", 0.6906, 0.0301, 0.6939], ["O", 0.1559, 0.3249, 0.6649], ["Hf", 0.9921, 0.6586, 0.6928], ["O", 0.953, 0.1639, 0.9119], ["Ti", 0.0401, 0.2185, 0.6963], ["Ti", 0.5199, 0.2022, 0.6936], ["O", 0.1715, 0.8373, 0.6654], ["O", 0.437, 0.6537, 0.9086], ["O", 0.5938, 0.1175, 0.8106], ["O", 0.2332, 0.9798, 0.8594], ["O", 0.2024, 0.5984, 0.7723], ["O", 0.1166, 0.7138, 0.8433]]}, "definitions": "The barrier for holes is the channel's valence edge less the insulator's, and that for electrons is the insulator's conduction edge less the channel's. By our own rule, the glass's valence edge passes over one filled level for every 20 anions, which in oxides usually puts it 0.2 to 0.7 eV under the highest, and with nitrogen can put it further. Its conduction edge passes over up to as many empty levels that are spread over fewer than ten atoms.", "run_times": ["r²SCAN and HSE06 on the channel's crystal (8 atoms): 8 s on 16 vCPUs (Intel Xeon).", "melt, quench and vibrations of the glass with PET-MAD, 6 runs (102 atoms): 1,561 to 2,541 s each on 4 vCPUs (AMD EPYC).", "r²SCAN relaxation of the glass in the DFT code, 6 runs (102 atoms): 176 to 588 s each on 16 vCPUs (AMD EPYC).", "levels of the glass in the DFT code, once with HSE06 and twice with dielectric-dependent PBE0, 6 runs (102 atoms): 340 to 670 s each on 16 vCPUs (AMD EPYC).", "melt and quench of the insulator on the channel with PET-MAD, 10 runs (279 atoms): 821 to 2,908 s each on 16 vCPUs (AMD EPYC, Intel Xeon).", "r²SCAN relaxation of the stack in the DFT code, 10 runs (375 atoms): 236 to 998 s each on 16 vCPUs (AMD EPYC, Intel Xeon)."]}